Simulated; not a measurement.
{"series": "H in the O vacancy → the vacancy + H on a nearby anion, in a cell of charge +1, at the vacancy that O117 leaves in a stack of amorphous Al₂O₃ on amorphous InGa₃Zn₂O₈, and in stacks made from the same glass, by the channel's share of In among In and Ga", "what_changes": "the channel's share of In among In and Ga, and with it the glass's own bonds and built-in field, as it rearranged when its cations were replaced. So a change between members is partly an accident of this small cell, and needn't have the sign of the mean over a film", "about": "These values are gathered from the members' own records, and the series may have further members that aren't given here. A pair of members is compared in the methods that have both. The methods disagree on it if two put it in opposite orders, each by more than any stated margin, and it's otherwise too close to tell if one is within that margin. Signs are counted likewise. A percentage is null where the mean size is within the margin. Agreement between methods doesn't show that they're right.", "quantities": [{"quantity": "the barrier from the start, in eV", "methods_and_checks": ["Plane-wave PAW DFT, with waves that fade out about a cutoff of 510 eV and end at 561, the one k-point (¼, ¼, ¼) and 0.01 eV of Gaussian smearing. A learned potential proposed each route, and r²SCAN and HSE06 each relaxed its ends and its elastic band, unless a member's note says otherwise. The other hybrids are single points on HSE06's path, and the other functionals on r²SCAN's. Each member has its own lowest route, so the partner atoms can differ, as well as what the series changes. A route has a start and an end. Each is this route's own local minimum, with the reactants or the products side by side, and their lowest form can lie well under it. Against 10 measured activation energies of H₂'s reaction with dangling bonds and of the H's loss, with zero-point terms, HSE06 was 0.35 eV off on average (16% of their size). That missed our marks, but beat predicting no change between like cases. The others' mean misses were: HISS 0.36 eV (17%), r²SCAN 0.39 eV (18%). At the Si and Ge of a channel, its barriers counted from H₂ in the gas were on average 0.33 eV too low (21%), and its energies to free an H atom 0.48 eV too high (18%). Some of the measured barriers count from H₂ dissolved in the oxide, which could move that first error by 0.1 eV (6%) either way. Those are all in Si, SiGe, SiC or SiO₂, and no other material's, passivant's or step's energy was checked."], "members": [{"member": "25%: a vacancy of O, with amorphous InGa₃Zn₂O₈", "note": "The two paths differ in whether Ga6–O258 changes, so some of the functionals' spread may come from that.", "HSE06": 1.26, "HISS": 1.51, "r²SCAN": 1.29}, {"member": "50%: a vacancy of O, with amorphous InGaZnO₄", "note": "The two paths differ in whether In31–O106 changes, so some of the functionals' spread may come from that.", "HSE06": 1.38, "HISS": 1.56, "r²SCAN": 1.41}, {"member": "75%: a vacancy of O, with amorphous In₃GaZn₂O₈", "note": "The two paths differ in whether Zn43–O85, O97–Al187, Al165–O222 and Al170–O222 change, so some of the functionals' spread may come from that.", "HSE06": 1.38, "HISS": 1.58, "r²SCAN": 1.45}], "agreement": {"margin": 0.05, "all methods": {"on_each_member's_sign": {"agree": 3, "disagree": 0}, "on_each_pair's_order": {"agree": 1, "disagree": 0, "too_close_to_tell": 2}}, "HISS against HSE06": {"on_each_member's_sign": {"agree": 3, "disagree": 0}, "on_each_pair's_order": {"agree": 1, "disagree": 0, "too_close_to_tell": 2}, "mean_difference": 0.21, "mean_absolute_difference_as_percent_of_the_mean_size": 15.7, "mean_absolute_difference_in_changes_between_members_as_percent_of_their_mean_size": 58.3}, "r²SCAN against HSE06": {"on_each_member's_sign": {"agree": 3, "disagree": 0}, "on_each_pair's_order": {"agree": 2, "disagree": 0, "too_close_to_tell": 1}, "mean_difference": 0.0433, "mean_absolute_difference_as_percent_of_the_mean_size": 3.2, "mean_absolute_difference_in_changes_between_members_as_percent_of_their_mean_size": 33.3}}}, {"quantity": "the reverse barrier, in eV", "methods_and_checks": ["Plane-wave PAW DFT, with waves that fade out about a cutoff of 510 eV and end at 561, the one k-point (¼, ¼, ¼) and 0.01 eV of Gaussian smearing. A learned potential proposed each route, and r²SCAN and HSE06 each relaxed its ends and its elastic band, unless a member's note says otherwise. The other hybrids are single points on HSE06's path, and the other functionals on r²SCAN's. Each member has its own lowest route, so the partner atoms can differ, as well as what the series changes. A route has a start and an end. Each is this route's own local minimum, with the reactants or the products side by side, and their lowest form can lie well under it. Against 10 measured activation energies of H₂'s reaction with dangling bonds and of the H's loss, with zero-point terms, HSE06 was 0.35 eV off on average (16% of their size). That missed our marks, but beat predicting no change between like cases. The others' mean misses were: HISS 0.36 eV (17%), r²SCAN 0.39 eV (18%). At the Si and Ge of a channel, its barriers counted from H₂ in the gas were on average 0.33 eV too low (21%), and its energies to free an H atom 0.48 eV too high (18%). Some of the measured barriers count from H₂ dissolved in the oxide, which could move that first error by 0.1 eV (6%) either way. Those are all in Si, SiGe, SiC or SiO₂, and no other material's, passivant's or step's energy was checked."], "members": [{"member": "25%: a vacancy of O, with amorphous InGa₃Zn₂O₈", "note": "The two paths differ in whether Ga6–O258 changes, so some of the functionals' spread may come from that.", "HSE06": 0.73, "HISS": 0.77, "r²SCAN": 0.69}, {"member": "50%: a vacancy of O, with amorphous InGaZnO₄", "note": "The two paths differ in whether In31–O106 changes, so some of the functionals' spread may come from that.", "HSE06": 1.18, "HISS": 1.23, "r²SCAN": 1.03}, {"member": "75%: a vacancy of O, with amorphous In₃GaZn₂O₈", "note": "The two paths differ in whether Zn43–O85, O97–Al187, Al165–O222 and Al170–O222 change, so some of the functionals' spread may come from that.", "HSE06": 1.0, "HISS": 1.1, "r²SCAN": 0.95}], "agreement": {"margin": 0.05, "all methods": {"on_each_member's_sign": {"agree": 3, "disagree": 0}, "on_each_pair's_order": {"agree": 3, "disagree": 0}}, "HISS against HSE06": {"on_each_member's_sign": {"agree": 3, "disagree": 0}, "on_each_pair's_order": {"agree": 3, "disagree": 0}, "mean_difference": 0.0633, "mean_absolute_difference_as_percent_of_the_mean_size": 6.5, "mean_absolute_difference_in_changes_between_members_as_percent_of_their_mean_size": 13.3}, "r²SCAN against HSE06": {"on_each_member's_sign": {"agree": 3, "disagree": 0}, "on_each_pair's_order": {"agree": 3, "disagree": 0}, "mean_difference": -0.08, "mean_absolute_difference_as_percent_of_the_mean_size": 8.2, "mean_absolute_difference_in_changes_between_members_as_percent_of_their_mean_size": 24.4}}}, {"quantity": "the reaction energy, in eV", "methods_and_checks": ["Plane-wave PAW DFT, with waves that fade out about a cutoff of 510 eV and end at 561, the one k-point (¼, ¼, ¼) and 0.01 eV of Gaussian smearing. A learned potential proposed each route, and r²SCAN and HSE06 each relaxed its ends and its elastic band, unless a member's note says otherwise. The other hybrids are single points on HSE06's path, and the other functionals on r²SCAN's. Each member has its own lowest route, so the partner atoms can differ, as well as what the series changes. A route has a start and an end. Each is this route's own local minimum, with the reactants or the products side by side, and their lowest form can lie well under it. Against 10 measured activation energies of H₂'s reaction with dangling bonds and of the H's loss, with zero-point terms, HSE06 was 0.35 eV off on average (16% of their size). That missed our marks, but beat predicting no change between like cases. The others' mean misses were: HISS 0.36 eV (17%), r²SCAN 0.39 eV (18%). At the Si and Ge of a channel, its barriers counted from H₂ in the gas were on average 0.33 eV too low (21%), and its energies to free an H atom 0.48 eV too high (18%). Some of the measured barriers count from H₂ dissolved in the oxide, which could move that first error by 0.1 eV (6%) either way. Those are all in Si, SiGe, SiC or SiO₂, and no other material's, passivant's or step's energy was checked."], "members": [{"member": "25%: a vacancy of O, with amorphous InGa₃Zn₂O₈", "note": "The two paths differ in whether Ga6–O258 changes, so some of the functionals' spread may come from that.", "HSE06": 0.53, "HISS": 0.74, "r²SCAN": 0.6}, {"member": "50%: a vacancy of O, with amorphous InGaZnO₄", "note": "The two paths differ in whether In31–O106 changes, so some of the functionals' spread may come from that.", "HSE06": 0.2, "HISS": 0.33, "r²SCAN": 0.38}, {"member": "75%: a vacancy of O, with amorphous In₃GaZn₂O₈", "note": "The two paths differ in whether Zn43–O85, O97–Al187, Al165–O222 and Al170–O222 change, so some of the functionals' spread may come from that.", "HSE06": 0.38, "HISS": 0.49, "r²SCAN": 0.5}], "agreement": {"margin": 0.05, "all methods": {"on_each_member's_sign": {"agree": 3, "disagree": 0}, "on_each_pair's_order": {"agree": 3, "disagree": 0}}, "HISS against HSE06": {"on_each_member's_sign": {"agree": 3, "disagree": 0}, "on_each_pair's_order": {"agree": 3, "disagree": 0}, "mean_difference": 0.15, "mean_absolute_difference_as_percent_of_the_mean_size": 40.5, "mean_absolute_difference_in_changes_between_members_as_percent_of_their_mean_size": 30.3}, "r²SCAN against HSE06": {"on_each_member's_sign": {"agree": 3, "disagree": 0}, "on_each_pair's_order": {"agree": 3, "disagree": 0}, "mean_difference": 0.123, "mean_absolute_difference_as_percent_of_the_mean_size": 33.3, "mean_absolute_difference_in_changes_between_members_as_percent_of_their_mean_size": 33.3}}}]}